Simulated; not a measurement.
{"material": "amorphous SiO₂/largely crystalline HfO₂ with an oxide layer of 50% Ca and 50% La, at 3.6×10¹⁴ cations/cm²", "family": "thinner and thicker dipole layers between amorphous silica and largely crystalline hafnia", "design": {"dopant": "Ca", "codopant": "La", "share": 50, "cations": 4}, "added_cations_1e14_per_cm2": {"Ca": 1.81, "La": 1.81}, "method": "Learned potentials made this structure. NEP89 quenched the two films, and PET-MAD relaxed them, and then, with every mass set to 25 u, melted the middle of the stack at 5000 K, held it at 3200 K for 4.5 ps, cooled it to 1400 K in 9 ps and then to 100 K, and relaxed it. r²SCAN at 500 eV (PAW, Γ point, dipole correction) then relaxed it for up to 12 steps, towards 0.12 eV/Å. Atoms tagged 0 stayed where the potentials put them, and those tagged 2 moved as one body. The undoped stacks' and crystalline oxides' values were calculated beforehand in the DFT code, with the same PAW files. A threshold shift is the vacuum step of a blank, which is the same stack with a layer of HfO₂, less this stack's. The blank's layer has as many cations as this one. What HSE06 adds to the blank is taken from a blank with eight. No cell was tested for whether bonds still join the silica to the hafnia.", "check_against_measurements": "At this dose the method failed its check. With La, Al and Y, mean shifts from the blank were 0.165 V off, where predicting no shift gives 0.166, though the three came out in the measured order. From the stack with no layer, which wasn't the check's zero, they were 0.05 V off. The measured values were interpolated or scaled from other doses, and the other elements and quantities are unchecked at this one. No measured shift was compared for Ca. Measured with La alone, in other stacks: −55 mV for each 10¹⁴/cm² (Suarez-Segovia et al., IEEE Electron Device Letters), and −0.35 V from a cap of unknown dose (Sato et al., VLSI Symposium 2008).", "limits": "There is no silicon channel, gate metal or fixed charge, and the layer was put at the interface by hand. The potentials have no explicit long-range electrostatics. PET-MAD's energies favour large dipoles more than r²SCAN's do, so it probably exaggerates differences between layers. The slab's free faces can set its gap. The melt's height is fixed by an assumed volume for each oxide, which the added thickness mostly repeats.", "note": "This is one small glass. Its step scatters from glass to glass by 0.6 to 1.2 V, depending on the layer, so only the mean of many is a prediction. A state's shares are as the DFT code divides it among the atoms, and another division would give other shares.", "zero_of_the_shifts": "The blank only adds HfO₂ to HfO₂, which should shift nothing, yet its vacuum step lies 0.21 ± 0.05 V from that of the stack with no layer, for an unknown cause. So the zero of these shifts is unsure by about that much, and those from the blank were mostly more negative than the measured ones.", "threshold_shift_of_all_cells_V": {"mean": -0.35, "standard_error": 0.078, "cells": 127, "mean_from_the_stack_with_no_layer": -0.136}, "r2SCAN": {"vacuum_step_hafnia_less_silica_eV": -0.941, "slab_gap_eV": 4.38, "highest_filled_state_shares": {"Si": 0.0, "O": 0.95, "Hf": 0.05, "La": 0.0, "Ca": 0.0}, "lowest_empty_state_shares": {"Si": 0.03, "O": 0.54, "Hf": 0.38, "La": 0.04, "Ca": 0.01}, "threshold_shift_V": -0.661, "largest_force_left_eV_per_angstrom": 0.08, "dopants": {"Ca": {"effective_coordination_number": 4.39, "oxygen_bond_angstrom": 2.352, "share_of_its_oxygens_on_Si": 1.0, "share_of_its_oxygens_on_Hf": 0.11}, "La": {"effective_coordination_number": 5.56, "oxygen_bond_angstrom": 2.441, "share_of_its_oxygens_on_Si": 0.54, "share_of_its_oxygens_on_Hf": 0.62}}, "Si_O_Si_bridges": 39, "oxygens_on_one_Si": 19, "O_O_bonds": 0}, "structure_from_the_learned_potentials": {"cell_angstrom": [10.5, 10.5, 28.0], "elements": "Si Si O O Si O O Si O Si Si Si O O O O Si Si O O O O Si O O O O O Si O Si O O O O O Si O Si O Si O O O O O O O O O Si O Si Si Si Si O Si O O O O O Si Si O O O O O O Si O O O O O O Hf O O O O O Hf O O Hf O Hf O O Hf O O O Hf Hf O Hf Hf O O Hf O O O O Hf Hf O Hf Hf Hf O O O O Hf O O O O O O O Hf O Hf Hf O O Hf O O O O Hf Hf Hf O Hf O O La O O O La O Ca Ca O", "tags": "100111101110010111010010101001011010100111000111111010001110000100111010112212212112222221111121121222211212222121211112221111112122212121211122111111111", "positions_angstrom": [[8.725, 6.036, 18.868], [10.06, 7.42, 6.347], [2.42, 7.739, 7.485], [3.521, 8.058, 9.828], [0.56, 4.285, 14.344], [0.502, 3.284, 9.511], [6.512, 3.481, 10.445], [6.4, 3.985, 6.893], [7.262, 0.52, 11.1], [3.317, 0.804, 11.58], [9.753, 10.194, 16.684], [7.18, 6.887, 6.04], [9.618, 8.591, 7.398], [5.756, 0.901, 15.283], [2.889, 2.609, 8.409], [0.553, 9.29, 9.529], [9.663, 2.786, 10.296], [7.474, 4.574, 9.676], [6.654, 5.325, 5.95], [8.869, 4.22, 10.4], [2.307, 5.9, 5.689], [6.117, 7.909, 5.31], [4.999, 3.248, 11.066], [0.992, 3.598, 6.883], [3.769, 7.202, 12.365], [8.722, 7.001, 5.481], [9.644, 7.312, 10.786], [6.251, 1.048, 8.457], [8.091, 9.01, 7.763], [5.203, 3.523, 12.621], [3.432, 8.661, 8.335], [1.966, 0.704, 10.634], [9.523, 3.977, 14.004], [0.709, 1.144, 8.33], [8.691, 1.822, 9.339], [4.889, 4.062, 7.462], [8.109, 6.909, 11.287], [2.571, 5.163, 8.164], [4.986, 8.916, 5.935], [1.536, 8.316, 11.681], [1.497, 0.062, 9.21], [9.719, 9.726, 11.742], [0.806, 8.001, 5.442], [0.138, 6.085, 7.107], [6.625, 2.439, 6.312], [4.447, 1.723, 10.854], [4.129, 4.224, 10.076], [8.07, 5.995, 12.598], [9.766, 2.21, 11.765], [7.273, 6.136, 10.09], [3.185, 8.323, 11.395], [2.778, 10.134, 8.328], [0.114, 8.604, 10.926], [1.266, 2.675, 8.218], [3.678, 4.028, 8.529], [6.469, 0.862, 6.832], [3.84, 9.768, 11.75], [8.072, 9.831, 11.892], [5.107, 4.457, 18.862], [7.447, 4.266, 8.092], [7.717, 10.283, 6.776], [4.834, 8.659, 7.541], [3.55, 8.438, 5.248], [7.507, 0.731, 9.5], [1.484, 5.181, 6.938], [7.299, 7.582, 7.526], [3.756, 5.057, 14.78], [7.992, 9.673, 9.214], [1.46, 2.983, 14.554], [5.354, 0.035, 5.907], [7.894, 10.251, 13.435], [2.321, 7.546, 5.87], [2.862, 1.375, 12.995], [0.297, 0.466, 15.686], [3.636, 4.399, 22.701], [6.082, 7.893, 22.748], [5.057, 7.911, 18.914], [6.401, 6.141, 20.936], [7.518, 0.893, 21.216], [7.889, 7.506, 19.076], [3.68, 6.138, 20.74], [8.167, 10.396, 16.342], [4.912, 1.0, 18.716], [8.935, 9.641, 20.74], [7.519, 4.392, 21.222], [8.889, 7.893, 22.697], [3.635, 0.894, 22.692], [2.27, 7.89, 21.218], [6.077, 0.888, 22.741], [6.828, 9.808, 14.976], [2.613, 9.914, 17.081], [1.199, 5.4, 13.336], [1.664, 8.109, 16.951], [2.501, 6.222, 17.233], [8.883, 0.895, 22.693], [5.753, 9.596, 17.187], [1.134, 4.725, 17.571], [10.183, 6.141, 22.325], [8.025, 4.474, 19.083], [2.27, 4.392, 21.222], [4.935, 9.639, 22.32], [6.4, 2.643, 20.934], [1.155, 9.642, 20.938], [6.39, 1.136, 17.317], [2.402, 1.019, 19.075], [6.08, 4.388, 22.752], [7.002, 7.896, 15.457], [8.929, 2.646, 20.74], [4.932, 6.14, 22.328], [2.267, 0.893, 21.221], [3.68, 2.649, 20.742], [2.786, 6.419, 13.906], [7.521, 7.891, 21.222], [3.937, 2.825, 18.637], [1.151, 6.14, 20.931], [10.202, 8.636, 16.809], [10.301, 5.864, 18.473], [10.063, 0.544, 18.064], [8.987, 2.352, 18.678], [8.887, 4.399, 22.698], [3.683, 9.639, 20.736], [1.15, 2.642, 20.931], [2.516, 8.057, 18.96], [6.956, 4.576, 15.197], [2.521, 4.426, 19.109], [0.25, 2.93, 17.874], [1.452, 1.268, 17.315], [8.044, 6.044, 17.241], [10.182, 9.64, 22.327], [3.966, 6.163, 18.656], [0.832, 7.889, 22.748], [0.826, 0.893, 22.75], [4.932, 2.641, 22.327], [7.825, 2.69, 17.122], [0.83, 4.389, 22.748], [7.575, 0.986, 19.055], [3.639, 7.892, 22.69], [3.978, 9.662, 18.653], [10.181, 2.642, 22.325], [6.594, 4.434, 17.099], [5.265, 2.829, 16.968], [6.575, 7.712, 17.486], [6.406, 9.64, 20.928], [8.929, 6.143, 20.74], [8.629, 6.093, 14.875], [0.402, 5.168, 15.761], [5.382, 6.187, 17.102], [2.676, 2.817, 17.001], [3.996, 2.859, 14.617], [2.182, 7.863, 15.108], [7.737, 3.645, 12.751], [0.557, 1.286, 13.33], [7.427, 8.364, 11.638]]}, "structure_after_r2SCAN": {"cell_angstrom": [10.5, 10.5, 28.0], "elements": "Si Si O O Si O O Si O Si Si Si O O O O Si Si O O O O Si O O O O O Si O Si O O O O O Si O Si O Si O O O O O O O O O Si O Si Si Si Si O Si O O O O O Si Si O O O O O O Si O O O O O O Hf O O O O O Hf O O Hf O Hf O O Hf O O O Hf Hf O Hf Hf O O Hf O O O O Hf Hf O Hf Hf Hf O O O O Hf O O O O O O O Hf O Hf Hf O O Hf O O O O Hf Hf Hf O Hf O O La O O O La O Ca Ca O", "tags": "100111101110010111010010101001011010100111000111111010001110000100111010112212212112222221111121121222211212222121211112221111112122212121211122111111111", "positions_angstrom": [[8.482, 6.372, 18.918], [10.06, 7.42, 6.347], [2.42, 7.739, 7.485], [3.486, 8.092, 9.85], [0.326, 4.466, 14.366], [0.501, 3.288, 9.512], [6.491, 3.544, 10.461], [6.4, 3.985, 6.893], [7.233, 0.554, 11.091], [3.29, 0.868, 11.614], [9.524, 10.51, 16.746], [7.18, 6.887, 6.04], [9.618, 8.591, 7.398], [5.598, 1.242, 15.298], [2.889, 2.609, 8.409], [0.521, 9.342, 9.569], [9.655, 2.814, 10.303], [7.465, 4.612, 9.671], [6.654, 5.325, 5.95], [8.863, 4.25, 10.376], [2.307, 5.9, 5.689], [6.117, 7.909, 5.31], [4.975, 3.305, 11.082], [0.992, 3.598, 6.883], [3.66, 7.27, 12.428], [8.722, 7.001, 5.481], [9.603, 7.366, 10.801], [6.251, 1.048, 8.457], [8.091, 9.01, 7.763], [5.15, 3.626, 12.632], [3.432, 8.661, 8.335], [1.974, 0.752, 10.626], [9.281, 4.102, 14.113], [0.709, 1.144, 8.33], [8.696, 1.832, 9.348], [4.889, 4.062, 7.462], [8.06, 6.964, 11.271], [2.571, 5.163, 8.164], [4.986, 8.916, 5.935], [1.485, 8.389, 11.723], [1.503, 0.078, 9.22], [9.648, 9.761, 11.808], [0.806, 8.001, 5.442], [0.138, 6.085, 7.107], [6.625, 2.439, 6.312], [4.445, 1.772, 10.9], [4.104, 4.253, 10.073], [7.974, 6.047, 12.574], [9.738, 2.277, 11.788], [7.267, 6.18, 10.052], [3.141, 8.382, 11.416], [2.778, 10.134, 8.328], [0.059, 8.666, 10.964], [1.266, 2.675, 8.218], [3.678, 4.028, 8.529], [6.469, 0.862, 6.832], [3.806, 9.826, 11.771], [7.998, 9.874, 11.938], [4.849, 4.784, 18.922], [7.447, 4.266, 8.092], [7.717, 10.283, 6.776], [4.834, 8.659, 7.541], [3.55, 8.438, 5.248], [7.512, 0.738, 9.498], [1.484, 5.181, 6.938], [7.299, 7.582, 7.526], [3.413, 5.319, 14.798], [7.996, 9.683, 9.21], [1.296, 3.196, 14.48], [5.354, 0.035, 5.907], [7.73, 10.297, 13.465], [2.321, 7.546, 5.87], [2.817, 1.461, 13.017], [0.087, 0.759, 15.749], [3.391, 4.751, 22.766], [5.836, 8.246, 22.813], [4.828, 8.258, 18.975], [6.156, 6.494, 21.001], [7.273, 1.246, 21.281], [7.651, 7.836, 19.128], [3.435, 6.491, 20.805], [7.951, 10.716, 16.369], [4.671, 1.325, 18.768], [8.69, 9.993, 20.804], [7.273, 4.745, 21.287], [8.644, 8.246, 22.762], [3.39, 1.247, 22.756], [2.024, 8.243, 21.283], [5.831, 1.241, 22.806], [6.61, 10.092, 15.03], [2.39, 10.238, 17.146], [0.874, 5.63, 13.349], [1.434, 8.453, 16.989], [2.238, 6.564, 17.3], [8.637, 1.248, 22.758], [5.522, 9.922, 17.197], [0.899, 5.041, 17.625], [9.938, 6.494, 22.39], [7.772, 4.824, 19.159], [2.024, 4.745, 21.287], [4.689, 9.992, 22.385], [6.155, 2.996, 20.999], [0.91, 9.994, 21.003], [6.15, 1.464, 17.363], [2.157, 1.372, 19.133], [5.835, 4.741, 22.817], [6.784, 8.188, 15.522], [8.683, 2.999, 20.805], [4.686, 6.492, 22.393], [2.021, 1.246, 21.286], [3.434, 3.002, 20.807], [2.459, 6.671, 13.912], [7.276, 8.243, 21.287], [3.674, 3.149, 18.69], [0.905, 6.493, 20.996], [9.978, 8.956, 16.888], [10.055, 6.195, 18.51], [9.803, 0.882, 18.114], [8.73, 2.698, 18.744], [8.642, 4.751, 22.763], [3.437, 9.991, 20.801], [0.904, 2.994, 20.996], [2.287, 8.393, 19.022], [6.643, 4.876, 15.284], [2.278, 4.769, 19.173], [0.018, 3.258, 18.005], [1.194, 1.607, 17.39], [7.784, 6.353, 17.297], [9.936, 9.993, 22.392], [3.71, 6.513, 18.718], [0.586, 8.242, 22.813], [0.58, 1.246, 22.814], [4.686, 2.994, 22.392], [7.568, 3.036, 17.198], [0.584, 4.742, 22.813], [7.328, 1.328, 19.11], [3.393, 8.245, 22.755], [3.749, 9.989, 18.722], [9.935, 2.994, 22.39], [6.312, 4.759, 17.195], [4.996, 3.142, 17.019], [6.336, 8.034, 17.536], [6.16, 9.992, 20.993], [8.683, 6.496, 20.804], [8.33, 6.276, 14.896], [0.184, 5.339, 15.791], [5.12, 6.526, 17.171], [2.401, 3.16, 17.051], [3.839, 3.137, 14.617], [1.9, 8.141, 15.134], [7.659, 3.722, 12.72], [0.52, 1.401, 13.388], [7.37, 8.414, 11.619]]}, "run_times": ["melt and quench of 2 cells with the learned potential PET-MAD, 64 runs (153 atoms): 2,078 to 5,791 s each on 4 vCPUs (AMD EPYC, Intel Xeon).", "r²SCAN relaxation, 127 runs (153 atoms): 92 to 796 s each on 16 vCPUs (AMD EPYC, Intel Xeon).", "HSE06 single point, 4 runs (153 atoms): 467 to 1,190 s each on 16 vCPUs (AMD EPYC, Intel Xeon)."]}